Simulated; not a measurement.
{"formula": "YPtAu", "space_group": "I4mm", "property": "electric field gradients and quadrupole couplings", "method": {"name": "r²SCAN", "program": "dft", "known_error": "These runs use's own PAW data, which differ from the ground state's."}, "notes": ["The gradients are for atoms at rest. Vzz is the tensor's principal value of largest size. A coupling is the size of eQVzz/h, for the isotope's tabulated quadrupole moment Q (Stone, IAEA, INDC(NDS)-0833, 2021).", "Spin–orbit coupling is left out, which can move the gradients at and beside Pt and Au. In our tests it moved some heavy elements' by next to nothing, and Bi's in Bi₂Se₃ by over half.", "We haven't compared a gradient at Pt with measurement, so the known error doesn't cover it."], "caution": "Some of these results are doubtful; see the notes after them.", "values": {"sites": {"Y": {"Vzz_1e21_V_per_m2": -0.17, "asymmetry": 0.0}, "Pt": {"Vzz_1e21_V_per_m2": -15.1, "asymmetry": 0.0}, "Au": {"Vzz_1e21_V_per_m2": -13.9, "asymmetry": 0.0, "Vzz_axis": "along c (along its bonds to Pt and Y)", "isotope": "197Au", "quadrupole_coupling_size_MHz": 184, "highest_NQR_line_MHz": 92.1}}}, "structure": {"cell": {"a": 3.668, "c": 8.955}, "sites": [["Y", "2a", 0, 0, 0], ["Pt", "2a", 0, 0, 0.3443], ["Au", "2a", 0, 0, 0.6724]], "relaxed_in": "r²SCAN", "starting_structure": "a calculated one from the Alexandria database"}, "ground_state": {"method": "r²SCAN", "program": "dft", "energy_above_hull_meV_per_atom": 76, "magnetic_order": "none"}, "notes_on_the_results": {"notes": ["By Löwdin's projections in the DFT code, Au's d orbitals hold 9.66 electrons, and dxy + dx²−y² − (dxz + dyz)/2 − dz² is +0.02, with z along the axis of Vzz. These counts move charge from anions to cations, so they compare only between sites with like neighbours, and to about 0.03 electron. A positive imbalance makes Vzz more positive, but uneven p orbitals, which aren't counted, often outweigh it.", "The gradient at Pt is what is left of large parts that cancel.", "The gradient at Au is less sure than the known error says. Those of linear gold(I) were 11 to 38% too small, and those of square-planar gold(III) up to 1.9 mm/s off, most of all where the measured one is near zero.", "At Y and Pt, a coarser mesh of k-points may change the gradient by up to a quarter, or by 0.04 × 10²¹ V/m² where it is small."]}, "run_times": {"this_property": ["r²SCAN single point with electric field gradients (3 atoms, 16,200 k-points): 3.0 min on 4 vCPUs (Intel Xeon).", "r²SCAN single point with electric field gradients on a coarser k-mesh as a check (3 atoms, 6,561 k-points): 26 s on 4 vCPUs (Intel Xeon).", "r²SCAN single point (3 atoms, 3,888 k-points): 48 s on 4 vCPUs (Intel Xeon).", "Together these used 17 vCPU-minutes."]}}